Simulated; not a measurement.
{"formula": "Ge3SeS2", "space_group": "P2_1/m", "property": "Seebeck coefficient against doping and temperature", "of": {"carriers": "holes"}, "method": {"name": "Boltzmann equation at a constant relaxation time, on HSE06's bands with spin–orbit coupling, as our own script fitted them to its levels and r²SCAN's", "program": "The DFT code and BoltzTraP2 26.3.1", "known_error": "In our tests on 16 doped crystals with gaps under 1 eV in r²SCAN, it missed 66 measured coefficients by 20 μV/K in the median, and nine in ten by under 70. Our checks add no k-points between the lines that a note describes, so a value can occasionally be off by several times what they show, above all where many bands cross near an edge, as in a supercell."}, "notes": ["Each mass is that of one parabolic band with as many holes and the same conductivity or Seebeck coefficient. Those are of the holes alone, and count the undoped crystal's own among them.", "The values without an axis are for grains of all orientations side by side. In so low a symmetry the axes are the conductivity's principal ones, which are found anew at each doping and temperature.", "While one sign of carrier conducts, the coefficient depends on how the relaxation time changes with energy, and not on its length. The second set of values has scattering in proportion to the density of states, which in doped crystals missed measurements by more, nearly always falling short, and sometimes had the wrong sign.", "Doping only moves the Fermi level in the static crystal's bands, which is crude at 10²¹ per cm³. Phonon drag and polarons are left out, and whether the crystal can be so doped or so heated isn't calculated."], "caution": "Some of these results are doubtful; see the notes after them.", "values": {"net_doping_per_cm3": [1e+18, 1e+19, 1e+20, 1e+21], "seebeck_coefficient_microvolt_per_K": {"300 K": [476, 280, 106, 30], "600 K": [562, 366, 179, 58], "900 K": [402, 419, 231, 84]}, "seebeck_coefficient_with_scattering_by_density_of_states_microvolt_per_K": {"300 K": [437, 241, 73, 7], "600 K": [516, 320, 136, 21], "900 K": [254, 364, 179, 36]}, "seebeck_coefficient_by_axis_microvolt_per_K": {"best conducting": {"300 K": [462, 266, 89, 30], "600 K": [537, 340, 152, 59], "900 K": [402, 393, 207, 87]}, "second": {"300 K": [501, 304, 127, 37], "600 K": [591, 394, 204, 68], "900 K": [390, 442, 251, 95]}, "third": {"300 K": [490, 295, 122, 16], "600 K": [590, 393, 205, 33], "900 K": [430, 440, 248, null]}}, "conductivity_over_relaxation_time_1e18_per_ohm_m_s": {"300 K": [0.041, 0.41, 3.9, 34], "600 K": [0.038, 0.38, 3.7, 32], "900 K": [0.046, 0.36, 3.5, 31]}, "conductivity_over_relaxation_time_by_axis_1e18_per_ohm_m_s": {"best conducting": {"300 K": [0.077, 0.75, 6.4, 46], "600 K": [0.061, 0.6, 5.3, 45], "900 K": [0.063, 0.51, 4.6, 43]}, "second": {"300 K": [0.033, 0.34, 3.8, 36], "600 K": [0.038, 0.39, 4.1, 36], "900 K": [0.054, 0.41, 4.2, 36]}, "third": {"300 K": [0.014, 0.14, 1.5, 18], "600 K": [0.016, 0.16, 1.6, 16], "900 K": [0.021, 0.17, 1.7, 15]}}, "undoped_seebeck_coefficient_microvolt_per_K": {"600 K": -413, "900 K": -280}, "undoped_seebeck_coefficient_with_scattering_by_density_of_states_microvolt_per_K": {"600 K": -603, "900 K": -352}, "undoped_seebeck_coefficient_by_axis_microvolt_per_K": {"best conducting": {"600 K": -373, "900 K": -271}, "second": {"600 K": -516, "900 K": -318}, "third": {"600 K": -214, "900 K": -182}}, "undoped_conductivity_over_relaxation_time_1e18_per_ohm_m_s": {"600 K": 0.0011, "900 K": 0.035}, "undoped_conductivity_over_relaxation_time_by_axis_1e18_per_ohm_m_s": {"best conducting": {"600 K": 0.0015, "900 K": 0.047}, "second": {"600 K": 0.0014, "900 K": 0.045}, "third": {"600 K": 0.00041, "900 K": 0.014}}, "undoped_carriers_of_each_sign_per_cm3": {"600 K": 7800000000000000.0, "900 K": 3e+17}, "fermi_level_below_the_valence_band_top_eV": {"300 K": [-0.08, -0.02, 0.08, 0.37], "600 K": [-0.21, -0.09, 0.05, 0.36], "900 K": [-0.36, -0.19, 0.01, 0.35]}, "conductivity_mass_in_electron_masses": {"300 K": [0.68, 0.69, 0.72, 0.84], "600 K": [0.73, 0.74, 0.77, 0.87], "900 K": [0.78, 0.78, 0.8, 0.91]}, "seebeck_mass_in_electron_masses": {"300 K": [0.87, 0.86, 0.83, 1.0], "600 K": [0.86, 0.86, 0.86, 0.98], "900 K": [0.89, 0.89, 0.9, 0.99]}, "highest_power_factor_over_relaxation_time_1e10_W_per_m_K2_s": {"300 K": 4.7, "600 K": 13, "900 K": 24}, "doping_at_that_power_factor_per_cm3": {"300 K": 5e+19, "600 K": 5e+20, "900 K": 5e+20}, "seebeck_coefficient_at_that_power_factor_microvolt_per_K": {"300 K": 146, "600 K": 87, "900 K": 122}, "with_a_coefficient_of_at_least_100_microvolt_per_K": {"highest_power_factor_over_relaxation_time_1e10_W_per_m_K2_s": {"600 K": 13}, "doping_at_that_power_factor_per_cm3": {"600 K": 4e+20}, "seebeck_coefficient_at_that_power_factor_microvolt_per_K": {"600 K": 100}}, "gap_of_these_bands_eV": 0.88}, "structure": {"cell": {"a": 5.785, "b": 3.664, "c": 12.435, "beta": 98.87}, "sites": [["Ge", "2e", 0.1215, 0.25, 0.1519], ["Ge", "2e", 0.255, 0.25, 0.4931], ["Ge", "2e", 0.3393, 0.25, 0.8312], ["Se", "2e", 0.5227, 0.25, 0.2841], ["S", "2e", 0.7333, 0.25, 0.9491], ["S", "2e", 0.9478, 0.25, 0.6117]], "relaxed_in": "r²SCAN+rVV10", "starting_structure": "a calculated one from the Alexandria database"}, "ground_state": {"method": "r²SCAN+rVV10", "program": "dft", "energy_above_hull_meV_per_atom": 64, "magnetic_order": "none"}, "notes_on_the_results": {"notes": ["The bands are r²SCAN's, corrected by a fit to HSE06's own levels at 38 k-points. Near the edges the fit misses a point that is left out of it by about 6 meV, on average.", "The bands have a gap of 0.88 eV, against a gap of 0.61 eV in r²SCAN with spin–orbit coupling. HSE06 was made self-consistent on a thin k-mesh, which can widen a narrow gap by about 0.05 eV.", "The sums count the calculated bands' states within 1.2 eV of the band edges, with BoltzTraP2's limit on the Fermi function's argument (fd._FD_XMAX) set to 60. For the second set, our script finds the mean squared velocity at each energy in bins of 0.005 meV, on up to eight randomly shifted k-meshes.", "BoltzTraP2 interpolated the bands from 4,472 k-points that symmetry leaves distinct, and misses further points near the edges by about 1 meV. The crystal's lattice planes lie up to 12.3 Å apart, so each k-point near a band edge was put on a line of 16 across the zone, at right angles to those planes. As a check, the sums were repeated with lines of half as many, and with a Fourier series that is smoother from one line to the next, each time with other random shifts. That changes the given tables of Seebeck coefficients and conductivities by 4% or less, with a coefficient's size taken as at least 86 μV/K and at most 500. Any that it changes by over 5%, or doesn't give, is null, as is an axis's coefficient wherever its conductivity is. So is any mass or power factor that rests on one, or itself changes by over 10%, or whose best doping isn't settled.", "The undoped crystal's own electrons and holes change the coefficient by 10 μV/K or more up to 10¹⁸ per cm³ at 900 K, and the second set's often at heavier doping and lower temperature too. Those values hang on the gap, and on giving electrons and holes the same relaxation time.", "The undoped values hang on the gap, and the coefficient above all on the assumption that electrons and holes have the same relaxation time. At 600 K they hold only for a perfect crystal, since a real one's defects can outnumber so few carriers. At 300 K so few carriers cross the gap that they aren't given.", "The highest power factor is sought among the dopings of 10¹⁷ to 10²¹ per cm³ that give the coefficient the carriers' own sign, and leave the Fermi level within 0.5 eV of the gap. At 600 K its coefficient is under 100 μV/K in size, so the carriers' own conduction of heat would leave a poor thermoelectric.", "The remaining notes are on the crystal's structure and ground state.", "At its size, the gap in r²SCAN+rVV10 is typically 20 to 40% too narrow, by our tests, and can be under half the real one."]}, "run_times": {"this_property": ["r²SCAN single point, 2 runs (12 atoms): 9 s (40 k-points) and 20 s (144 k-points) on 4 vCPUs (AMD EPYC).", "r²SCAN single point with band energies (12 atoms, 100 k-points, bands at 148 k-points): 15 s on 16 vCPUs (AMD EPYC).", "r²SCAN single point with band energies, 2 runs (12 atoms, 100 k-points): 17 s (bands at 22 k-points) and 17 s (bands at 30 k-points) on 4 vCPUs (AMD EPYC).", "r²SCAN+SOC single point with band energies, 11 runs (12 atoms, 70 k-points): from 13 s (bands at 8 k-points) to 46 s (bands at 88 k-points) on 16 vCPUs (AMD EPYC), summing to 5.2 min.", "Gaussian-process model of a hybrid's correction to the bands, 3 runs: 1 to 2 s each on 4 vCPUs (Intel Xeon), summing to 5 s.", "HSE06+SOC single point with band energies, 2 runs (12 atoms, 18 k-points, light settings): 92 s (bands at 12 k-points) and 2.0 min (bands at 18 k-points) on 16 vCPUs (AMD EPYC).", "r²SCAN+SOC single point with band energies, 38 runs (12 atoms, 70 k-points): from 72 s (bands at 103 k-points) to 5.7 min (bands at 104 k-points) on 16 vCPUs (Intel Xeon), summing to 71 min.", "BoltzTraP2, band interpolation and Boltzmann transport, 3 runs (12 atoms, 8 bands): from 84 s (2,244 irreducible k-points) to 5.6 min (4,472 irreducible k-points) on 16 vCPUs, summing to 9.7 min.", "Together these used 24 vCPU-hours."]}}